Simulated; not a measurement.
{"formula": "SrGdCuSe3", "space_group": "Pnma", "property": "band gap", "method": {"name": "HSE06, without phonons or spin–orbit coupling", "program": "dft", "known_error": "In our tests on 80 compounds of Cu or Ag, HSE06 missed the measured gap by 0.35 eV on average, and was usually too narrow."}, "notes": ["HSE06 with spin–orbit coupling isn't set up here for magnets.", "The remaining notes are on the crystal's structure and ground state.", "r²SCAN+rVV10 can choose the wrong magnetic order, or give one to a crystal that really has none."], "caution": "The crystal's structure or ground state is in some doubt; see the notes after the results.", "structure": {"cell": {"a": 10.679, "b": 4.086, "c": 13.452}, "sites": [["Sr", "4c", 0.2278, 0.25, 0.0001], ["Gd", "4c", 0.4848, 0.25, 0.2429], ["Cu", "4c", 0.2623, 0.25, 0.7217], ["Se", "4c", 0.0874, 0.25, 0.6054], ["Se", "4c", 0.2383, 0.25, 0.328], ["Se", "4c", 0.4474, 0.25, 0.6144]], "relaxed_in": "r²SCAN+rVV10", "starting_structure": "a calculated one from the Materials Project"}, "values": {"band_gap_eV": 1.88, "gap_type": "direct", "valence_top_at": "Γ", "conduction_bottom_at": "Γ", "least_direct_gap_eV": 1.88, "band_gap_with_spin_orbit_eV": null}, "ground_state": {"method": "r²SCAN+rVV10", "program": "dft", "energy_above_hull_meV_per_atom": 0, "band_gap_eV": 1.33, "magnetic_order": "antiferromagnetic", "kind_of_order_is_decided_in_this_method": false}, "notes_on_the_results": {"notes": ["The remaining notes are on the crystal's structure and ground state.", "The magnetic order is undecided, since the lowest states are too close to rank with confidence.", "The gap depends on the order: in r²SCAN+rVV10 and on the same k-points, another state, with a net moment of 3.5 μB per formula unit, has a gap that is 0.12 eV narrower."]}, "run_times": {"this_property": ["HSE06 single point with band energies (24 atoms, 12 k-points, bands at 2 k-points, spin-polarised): 87 s on 32 vCPUs (AMD EPYC)."]}}